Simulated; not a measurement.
{"formula": "BaSrFe4O8", "space_group": "Imm2", "property": "Bader charges", "method": {"name": "r²SCAN+U (U = 2.5 eV on Fe), with Bader's analysis of the density", "program": "our DFT code", "known_error": "In our tests on over 100 crystals, our DFT code's and VASP's mean charges of an element differed by 0.01 e in the median, and by about 0.3 e at most, in perchlorates, where our DFT code's match a calculation with all the electrons."}, "notes": ["A Bader charge is not an oxidation state: in a salt it's usually smaller, and in an alloy it also counts how the atoms share the space.", "Our own script averages the atoms' charges, and gives any maximum of the density on a bond between two like atoms of a non-metal or metalloid to those atoms.", "The remaining notes are on the crystal's structure and ground state.", "In our tests on oxides, the gap in r²SCAN with a U missed measured ones by 0.5 eV on average, and was about as often too wide as too narrow.", "r²SCAN+U can choose the wrong magnetic order, or give one to a crystal that really has none."], "values": {"mean_charges_e": {"Ba": 1.65, "Sr": 1.65, "Fe": 1.77, "O": -1.3}, "mean_basin_volumes_Å3": {"Ba": 25.8, "Sr": 16.8, "Fe": 9.8, "O": 16.0}}, "structure": {"cell": {"a": 8.416, "b": 9.423, "c": 5.293}, "sites": [["Ba", "2a", 0, 0, 0], ["Sr", "2b", 0, 0.5, 0.4371], ["Fe", "8e", 0.211, 0.3331, 0.9635], ["O", "4c", 0.1977, 0, 0.588], ["O", "4d", 0, 0.3281, 0.0652], ["O", "8e", 0.215, 0.335, 0.6099]], "relaxed_in": "r²SCAN+U (U = 2.5 eV on Fe)", "starting_structure": "a calculated one from the Open Quantum Materials Database"}, "ground_state": {"method": "r²SCAN+U", "program": "our DFT code", "energy_above_hull_meV_per_atom": 0, "magnetic_order": "antiferromagnetic"}, "run_times": {"this_property": ["Our DFT code, r²SCAN+U single point with Bader charges (28 atoms, 90 k-points, spin-polarised): 31 s on 16 vCPUs (AMD EPYC)."]}}